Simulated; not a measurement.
{"formula": "NbW4Mo5", "space_group": "P4/mmm", "property": "optical response and colour of a metal", "method": {"name": "r²SCAN", "program": "dft", "known_error": "In our tests on 21 metals, its reflectance near 633 nm missed the measured one by 4 percentage points in the median, but by 19 to 28 in copper, TiN and AuAl₂, and in an earlier test by 38 in VN."}, "notes": ["The spectrum is that of independent particles, without local fields or spin–orbit coupling. The free electrons' damping isn't calculated, but taken as 0.1 eV. The transitions between bands are smeared by 0.1 eV, and their lifetimes, which would smooth peaks and dips, are left out.", "A reflectance is a flat surface's at normal incidence, and the colour is that of its mirror reflection in daylight. They and ε are means over polarisations. The film is free-standing and has that mean ε, and the sunlight is AM1.5G. The sphere is far smaller than the wavelength, and a value for a range is a mean over photon energy.", "The lowest plasmon is taken as the first energy at which ε₁ rises through zero with an ε₂ under 2, or under 5 if that zero is sharp. The strongest peak of energy loss can lie far higher. Over 8 eV ε₁ often grazes zero, so the plasmon can be many eV wide, and another zero could have counted. Its energy hasn't been tested against measurement."], "structure": {"cell": {"a": 3.169, "c": 15.88}, "sites": [["Nb", "1a", 0, 0, 0], ["W", "2g", 0, 0, 0.2015], ["W", "2g", 0, 0, 0.4006], ["Mo", "1d", 0.5, 0.5, 0.5], ["Mo", "2h", 0.5, 0.5, 0.1037], ["Mo", "2h", 0.5, 0.5, 0.3018]], "relaxed_in": "r²SCAN", "starting_structure": "a calculated one from the Alexandria database"}, "values": {"unscreened_plasma_energy_of_free_electrons_eV": 6.84, "least_unscreened_plasma_energy_over_polarisations_eV": 6.16, "polarisation_of_plasmon_and_onset": "across c", "lowest_plasmon_eV": 11.95, "interband_onset_eV": null, "reflectance_percent": {"450 nm": 56, "550 nm": 54, "633 nm": 58, "650 nm": 59}, "permittivity_at_633_nm": {"ε1": -1.2, "ε2": 25}, "interband_ε2": {"0.5 eV": 43, "0.75 eV": 34, "1 eV": 35, "1.25 eV": 34, "1.5 eV": 32, "2 eV": 24, "3 eV": 23, "5 eV": 24}, "plasmonic_quality_−ε1/ε2_at_633_nm": 0.05, "colour_CIELAB": {"L*": 79, "a*": 2, "b*": 0, "C*": 2}, "sunlight_absorbed_by_an_opaque_piece_percent": 36, "daylight_through_a_10_nm_film_percent": 18, "width_of_hyperbolic_range_eV": 0.0, "absorption_of_a_small_sphere_in_water_um2_per_um3": {"400 to 700 nm": 10, "700 to 1350 nm": 4.1}, "mean_interband_ε2_from_800_to_2500_nm": 35}, "ground_state": {"method": "r²SCAN", "program": "dft", "energy_above_hull_meV_per_atom": 8, "magnetic_order": "none"}, "notes_on_the_results": {"notes": ["The free electrons' plasma energy is 6.84 eV (7.2 across c and 6.2 along c). The plasmon is given for light polarised across c, where the crystal conducts best. That polarisation's ε₁ first rises through zero at 2.07 eV, but with an ε₂ of 24 that is too damped to count as a plasmon. The lowest zero that is sharp, or has little loss, is the plasmon at 11.95 eV.", "Up to 8 eV, the mean ε₂ of the transitions between bands has a local peak of 25 at 4.6 eV. For light polarised across c, the ε₂ of the transitions between bands is already over 1 at 0.3 eV, the lowest energy that is looked at, so no onset is given. A clear window, in which it stays under 1 just above the plasmon, is looked for only where the plasmon lies under 5 eV.", "The absorption of a small sphere of it in water has no strong, clear peak between 0.5 and 5 eV, but rises to 23 μm² per μm³ by 5 eV. The sphere's plasmon needs ε₁ near −3.5 and a small ε₂.", "From 3.13 eV to 3.31 eV, ε₁ is negative for one polarisation and positive for another, and that is the widest of several such stretches. But to count as hyperbolic it has to be larger in size than ε₂ in both, and no such range is 0.05 eV wide. Within that stretch it comes nearest at 3.24 eV, where ε is −0.23 + 22i across c and 0.58 + 22i along c."]}, "run_times": {"this_property": ["r²SCAN single point with independent-particle optics (10 atoms, 392 k-points, 173 bands, k·p interpolation between the k-points): 3.1 min on 4 vCPUs (AMD EPYC)."]}}